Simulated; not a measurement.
{"formula": "Na4Mn3US8", "space_group": "R-3m", "property": "relaxed structure and formation energy", "method": {"name": "r²SCAN", "program": "dft", "known_error": "On compounds of Pa to Cm in our tests, with or without rVV10, it missed over 50 measured formation enthalpies by 0.07 to 0.08 eV per atom and 147 volumes by 2.2% on average. Its competing phases and elements may have used any of our builds. Put on one zero, their energies agreed within 0.13 meV per atom in nine of ten, but about one magnetic run in fifty ended in another state."}, "notes": ["A learned potential took the relaxation's first steps, and DFT finished it. No distortion of lower symmetry was looked for, except any that an order of spins or orbitals brings, so the crystal may be unstable against one.", "The values with spin–orbit coupling rest on a further run, with no atom moved and the spins started along c. All the others leave it out. With Pa to Cm we haven't tested the coupling's effect on the formation energy against measurement, and it can differ much between functionals and between programs.", "The hull is built from a list of measured and predicted phases of these elements, in the same method. Most of those were relaxed by a learned potential and then loosely by DFT, which in a few left the potential's cell as it was.", "In our tests the cohesive energies of 22 transition metals missed by 0.4 eV per atom on average, and a compound carries its elements' errors in proportion.", "In our tests the cohesive energies of Th to Cm missed by up to 1 eV per atom.", "The states at the Fermi level are averaged over about 0.1 eV.", "A label such as Na1 counts that element's sites, in the structure's order.", "Our list of phases has no other structure of this formula, so none was compared.", "A partly filled 5f shell has several states in r²SCAN, and a calculation can end in one that is up to 0.1 eV per atom above the lowest, with another gap and another ranking of the magnetic orders.", "The moments on uranium are the spins alone, without the orbital moment, which opposes the spin and is usually as large or larger. The real moments on uranium, and their order, may be quite different, or they may vanish.", "Uranium has no stable isotope, so this crystal is radioactive.", "Without a U, r²SCAN can turn an insulating sulfide or selenide with moments into a metal, as r²SCAN did GaV₄S₈ in our tests, though most such metals had no gap in HSE06 either.", "r²SCAN can give a metal moments that are too large, or that the real one lacks, and can choose the wrong order."], "caution": "Some of these results are doubtful; see the notes after them.", "structure": {"cell": {"a": 7.505, "c": 19.748}, "sites": [["Na", "3a", 0, 0, 0], ["Na", "9e", 0.5, 0, 0], ["Mn", "9d", 0.5, 0, 0.5], ["U", "3b", 0, 0, 0.5], ["S", "6c", 0, 0, 0.2313], ["S", "18h", 0.1658, 0.8342, 0.0927]], "relaxed_in": "r²SCAN", "before_relaxation": {"source": "a calculated one from the Alexandria database", "space_group": "R-3m", "cell": {"a": 7.496, "c": 19.892}, "sites": [["Na", "3a", 0, 0, 0], ["Na", "9e", 0.5, 0, 0], ["Mn", "9d", 0.5, 0, 0.5], ["U", "3b", 0, 0, 0.5], ["S", "6c", 0, 0, 0.2314], ["S", "18h", 0.1643, 0.8357, 0.094]]}}, "values": {"formation_energy_eV_per_atom": -1.341, "energy_above_hull_meV_per_atom": 29, "cohesive_energy_eV_per_atom": 4.03, "band_gap_eV": 0.0, "states_at_fermi_level_per_eV_per_atom": 0.15, "unenhanced_sommerfeld_coefficient_mJ_per_K2_per_mol_of_atoms": 0.36, "density_g_per_cm3": 3.89, "volume_Å3_per_atom": 20.07, "magnetic_order": "antiferromagnetic", "kind_of_order_is_decided_in_this_method": false, "net_moment_μB_per_formula_unit": 0.0, "formation_energy_with_spin_orbit_eV_per_atom": -1.347, "band_gap_with_spin_orbit_eV": 0.0, "states_at_fermi_level_with_spin_orbit_per_eV_per_atom": 0.15, "dimensions_of_bonding": 3, "is_polar": false, "nearest_neighbours_Å": {"Mn–S": 2.51, "U–S": 2.62, "Na–S": 2.83}, "neighbours": {"Na1": "6 S at 2.83 Å [NaS₆ octahedron, angles 83 to 97°]", "Na2": "6 S (4 at 2.84 and 2 at 2.96 Å) [NaS₆ octahedron, angles 81 to 99°]", "Mn": "6 S (2 at 2.51 and 4 at 2.61 Å) [MnS₆ octahedron, angles 86 to 94°]", "U": "6 S at 2.62 Å [US₆ octahedron]", "S1": "3 Mn at 2.51 Å and 3 Na at 2.96 Å", "S2": "2 Mn at 2.61 Å, 1 U at 2.62 Å and 3 Na (1 at 2.83 and 2 at 2.84 Å)"}, "shortest_distances_of_other_pairs_Å": {"Na–Na": 3.75, "Mn–Mn": 3.75, "Mn–U": 3.75, "Na–Mn": 3.94, "Na–U": 3.94}, "lowest_mixture_of_other_formulas": [{"formula": "Na3Mn2US6", "space_group": "C2/m", "share_of_atoms": 0.75, "formation_energy_eV_per_atom": -1.444, "structure_is_from": "Alexandria"}, {"formula": "NaMnS2", "space_group": "Pmn2_1", "share_of_atoms": 0.25, "formation_energy_eV_per_atom": -1.146, "structure_is_by_analogy": true}], "energy_above_that_mixture_meV_per_atom": 29}, "notes_on_the_results": {"notes": ["Through its 6 S, Na1 shares edges with 6 Na and 6 Mn, and corners with 6 U. Through its 6 S, Na2 shares edges with 6 Na, 4 Mn and 2 U, and corners with 6 Mn. Through its 6 S, Mn shares edges with 6 Na, 4 Mn and 2 U, and corners with 6 Na. Through its 6 S, U shares edges with 6 Na and 6 Mn, and corners with 6 Na.", "The formation energy is relative to bcc Na, antiferromagnetic δ-Mn (lower in r²SCAN than its usual form), α-U and orthorhombic S₈.", "The magnetic order is undecided, since the lowest states are too close to rank with confidence.", "Its Fermi level lies about 0.2 eV below a gap of about 0.3 eV, with 2 holes between them for every 32 atoms. r²SCAN puts the filled 5f levels of uranium too high and the empty ones too low, which can close a gap."]}, "run_times": {"relaxation_and_ground_state": ["The learned potential PET-OMat, first guess at the structure, which DFT may not use (16 atoms): 8 s on 4 vCPUs (Intel Xeon).", "r²SCAN single point, 2 runs (16 atoms, spin-polarised): 29 s (3×3×3 k-mesh) and 36 s (100 k-points, light settings) on 4 vCPUs (AMD EPYC).", "r²SCAN single point, 8 runs (spin-polarised): from 16 s (32 atoms, 50 k-points, light settings) to 2.9 min (32 atoms, 64 k-points, light settings) on 16 vCPUs, summing to 8.1 min.", "r²SCAN relaxation, 3 runs (spin-polarised): from 79 s (16 atoms, 5×5×5 k-mesh, 6 steps) to 7.1 min (32 atoms, 392 k-points, 6 steps) on 16 vCPUs, summing to 10 min.", "r²SCAN single point (16 atoms, 100 k-points, spin-polarised, light settings): 16 s on 4 vCPUs (Intel Xeon).", "r²SCAN single point, 8 runs (spin-polarised): from 9 s (32 atoms, 50 k-points, light settings) to 67 s (32 atoms, 392 k-points) on 16 vCPUs, summing to 3.0 min.", "r²SCAN single point with band energies (32 atoms, 392 k-points, bands at 48 k-points, spin-polarised): 59 s on 16 vCPUs (AMD EPYC).", "r²SCAN single point with density of states (32 atoms, 32 k-points, 256-point k-mesh for the density of states, spin-polarised): 16 s on 16 vCPUs (AMD EPYC).", "r²SCAN+SOC single point with density of states (32 atoms, 32 k-points, 256-point k-mesh for the density of states): 75 s on 16 vCPUs (AMD EPYC).", "Together these used 6.4 vCPU-hours."]}}